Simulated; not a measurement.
{"formula": "Tb7PtI12", "space_group": "R-3", "property": "electric field gradients and quadrupole couplings", "method": {"name": "r²SCAN+rVV10", "program": "our DFT code", "known_error": "In our tests on 74 crystals, none a known magnet or with a U, 83 quadrupole couplings lay typically 10% from the measured ones, but small ones can be far off, and in four salts with nearly degenerate d orbitals Fe's Mössbauer splittings were mostly 1.6 to 3 times too large."}, "notes": ["The gradients are for atoms at rest. Vzz is the tensor's principal value of largest size. A coupling is the size of eQVzz/h, for the isotope's tabulated quadrupole moment Q (Stone, IAEA, INDC(NDS)-0833, 2021). A site's number counts its element's sites in the structure's order.", "Spin–orbit coupling is left out, which can move the gradients at and beside Pt and I. In our tests it moved some heavy elements' by next to nothing, and Bi's in Bi₂Se₃ by over half.", "The gradients are those of the magnetic state, whose order, uneven filling of the orbitals or slight distortion can give a site a gradient or an asymmetry that the structure's symmetry forbids. Where it makes a site's atoms differ, the largest is given. An NQR line leaves out the hyperfine field of that order, which would split it.", "Any hyperfine field from the 4f moments of Tb is left out.", "The remaining notes are on the crystal's structure and ground state.", "Tb is calculated as trivalent, with its 4f electrons held in the core, so their moment and levels are left out. Its PAW file is pslibrary's, regenerated with an added f projector that was set by agreement with VASP.", "The ground state's values with spin–orbit coupling are our DFT code's without it, plus the changes that VASP finds in r²SCAN, since our DFT code can't add it with our PAW files that hold 4f electrons in the core.", "r²SCAN+rVV10 can choose the wrong magnetic order, or give one to a crystal that really has none."], "caution": "Some of these results are doubtful; see the notes after them.", "structure": {"cell": {"a": 15.505, "c": 10.515}, "sites": [["Tb", "3a", 0, 0, 0], ["Tb", "18f", 0.0448, 0.1601, 0.3507], ["Pt", "3b", 0, 0, 0.5], ["I", "18f", 0.0187, 0.5869, 0.162], ["I", "18f", 0.0525, 0.1866, 0.8417]], "relaxed_in": "r²SCAN+rVV10", "starting_structure": "a calculated one from the Materials Project"}, "values": {"sites": {"Tb1": {"Vzz_1e21_V_per_m2": null}, "Tb2": {"Vzz_1e21_V_per_m2": null}, "Pt": {"Vzz_1e21_V_per_m2": null}, "I1": {"Vzz_1e21_V_per_m2": -17.0, "asymmetry": 0.94, "Vzz_axis": "at 89° to its shortest bond (to Tb)", "isotope": "127I", "quadrupole_coupling_size_MHz": 282, "highest_NQR_line_MHz": 75.4}, "I2": {"Vzz_1e21_V_per_m2": 3.9, "asymmetry": 0.37, "Vzz_axis": "towards a neighbouring Tb", "isotope": "127I", "quadrupole_coupling_size_MHz": 64.9, "highest_NQR_line_MHz": 19.0}}}, "ground_state": {"method": "r²SCAN+rVV10", "program": "our DFT code", "energy_above_hull_meV_per_atom": 6, "magnetic_order_without_4f_moments": "antiferromagnetic"}, "notes_on_the_results": {"notes": ["In 10²¹ V/m², Vzz comes out as −2.84 (asymmetry 0.05) at Tb1 and −13.2 (asymmetry 0.34) at Tb2. That isn't given as a value, since the 4f electrons are frozen as a round shell, which leaves out their own gradient.", "In 10²¹ V/m², Vzz comes out as −0.93 (asymmetry 0.08) at Pt. That isn't given as a value, since it's what is left of large parts that cancel, on which our codes have disagreed.", "By Löwdin's projections, I1's p orbital along the axis of Vzz holds 1.87 electrons, and the two across it 1.74 each on average; I2's p orbital along the axis of Vzz holds 1.74 electrons, and the two across it 1.76 each on average. These counts move charge from anions to cations, so they compare only between sites with like neighbours, and to about 0.03 electron. In our tests an imbalance of under 0.2 electron followed the gradient poorly.", "Where the asymmetry is near 1, Vzz's sign and axis say little.", "The remaining notes are on the crystal's structure and ground state.", "The spins lie 9.6 Å or more apart and hardly couple, so they would be paramagnetic at all but the lowest temperatures.", "The ground state's band edges weren't searched for again with spin–orbit coupling, so its gap with that may be too wide.", "In r²SCAN+rVV10, a gap as narrow as this crystal's is often half the real one, or less."]}, "run_times": {"this_property": ["Our DFT code, r²SCAN+rVV10 single point with electric field gradients (40 atoms, 32 k-points, spin-polarised): 3.4 min on 16 vCPUs (AMD EPYC).", "Our DFT code, r²SCAN+rVV10 single point (40 atoms, 32 k-points, spin-polarised): 4.6 min on 16 vCPUs (AMD EPYC).", "Together these used 2.1 vCPU-hours."]}}